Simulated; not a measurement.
{"series": "HfO2 with n La on cation sites and n H on anion sites, in a cell of 32 formula units, stress-free", "what_changes": "the number n", "about": "These values are gathered from the members' own records, and the series may have further members that aren't given here. A pair of members is compared in the methods that have both. The methods disagree on it if two put it in opposite orders, each by more than any stated margin, and it's otherwise too close to tell if one is within that margin. Signs are counted likewise. A percentage is null where the mean size is within the margin. Agreement between methods doesn't show that they're right.", "quantities": [{"quantity": "the monoclinic (P2₁/c) phase's energy over the polar phase's, in meV per formula unit", "methods_and_checks": ["DFT, from structures that the learned potential PET-MAD proposed. Each semilocal functional has its own relaxations, and any other method is a single point on those of r²SCAN+rVV10. The nearest checks against measurements follow, for r²SCAN+rVV10. The tetragonal phase's energy over the monoclinic's at 0 K, against the heats of that change in hot HfO2 and ZrO2: 28% too high on 2 values (mark 30%); the change is 98% off. This missed our marks. Whether the dopants with which one lab found a high remanent polarisation (Y, La, Sr, Ba, Nd, Sm and Er) favour polar over monoclinic HfO2, at 6.25%, more than those with a low one (Al, Ga, In, Mg, Co and Ni): 42 of 42 pairs go the right way. This met our marks. The order within either group wasn't tested. Which way HfO2's phases move with more Y, Sr, Ba, Mg or Ce, against experiment: 5 of 6 go the right way. This met our marks. The wrong one is Mg's."], "members": [{"member": "n = 0 (Hf32O64)", "r²SCAN+rVV10": -44.2, "r²SCAN": -61.7, "PBEsol": -60.8, "LDA": -49.6, "HSE06": -69.3, "RPA@r²SCAN": -45.1}, {"member": "n = 1 (Hf31LaO63H)", "r²SCAN+rVV10": -29.8, "r²SCAN": -46.8, "PBEsol": -46.0, "LDA": -34.3, "HSE06": -55.0}, {"member": "n = 2 (Hf30La2O62H2)", "r²SCAN+rVV10": -15.1, "r²SCAN": -31.3, "PBEsol": -30.8, "LDA": -18.8, "HSE06": -39.7}], "agreement": {"margin": 2.0, "all methods": {"on_each_member's_sign": {"agree": 3, "disagree": 0}, "on_each_pair's_order": {"agree": 3, "disagree": 0}}, "r²SCAN against r²SCAN+rVV10": {"on_each_member's_sign": {"agree": 3, "disagree": 0}, "on_each_pair's_order": {"agree": 3, "disagree": 0}, "mean_difference": -16.9, "mean_absolute_difference_as_percent_of_the_mean_size": 56.9, "mean_absolute_difference_in_changes_between_members_as_percent_of_their_mean_size": 4.5}, "PBEsol against r²SCAN+rVV10": {"on_each_member's_sign": {"agree": 3, "disagree": 0}, "on_each_pair's_order": {"agree": 3, "disagree": 0}, "mean_difference": -16.2, "mean_absolute_difference_as_percent_of_the_mean_size": 54.4, "mean_absolute_difference_in_changes_between_members_as_percent_of_their_mean_size": 3.1}, "LDA against r²SCAN+rVV10": {"on_each_member's_sign": {"agree": 3, "disagree": 0}, "on_each_pair's_order": {"agree": 3, "disagree": 0}, "mean_difference": -4.53, "mean_absolute_difference_as_percent_of_the_mean_size": 15.3, "mean_absolute_difference_in_changes_between_members_as_percent_of_their_mean_size": 5.8}, "HSE06 against r²SCAN+rVV10": {"on_each_member's_sign": {"agree": 3, "disagree": 0}, "on_each_pair's_order": {"agree": 3, "disagree": 0}, "mean_difference": -25.0, "mean_absolute_difference_as_percent_of_the_mean_size": 84.1, "mean_absolute_difference_in_changes_between_members_as_percent_of_their_mean_size": 2.1}}}, {"quantity": "the tetragonal (P4₂/nmc) phase's energy over the polar phase's, in meV per formula unit", "methods_and_checks": ["DFT, from structures that the learned potential PET-MAD proposed. Each semilocal functional has its own relaxations, and any other method is a single point on those of r²SCAN+rVV10. The nearest checks against measurements follow, for r²SCAN+rVV10. The tetragonal phase's energy over the monoclinic's at 0 K, against the heats of that change in hot HfO2 and ZrO2: 28% too high on 2 values (mark 30%); the change is 98% off. This missed our marks. Whether the dopants with which one lab found a high remanent polarisation (Y, La, Sr, Ba, Nd, Sm and Er) favour polar over monoclinic HfO2, at 6.25%, more than those with a low one (Al, Ga, In, Mg, Co and Ni): 42 of 42 pairs go the right way. This met our marks. The order within either group wasn't tested. Which way HfO2's phases move with more Y, Sr, Ba, Mg or Ce, against experiment: 5 of 6 go the right way. This met our marks. The wrong one is Mg's."], "members": [{"member": "n = 0 (Hf32O64)", "r²SCAN+rVV10": 81.3, "r²SCAN": 82.7, "PBEsol": 75.3, "LDA": 68.3, "HSE06": 77.2, "RPA@r²SCAN": 74.4}, {"member": "n = 1 (Hf31LaO63H)", "r²SCAN+rVV10": 83.2, "r²SCAN": 82.0, "PBEsol": 75.3, "LDA": 69.7, "HSE06": 77.3}, {"member": "n = 2 (Hf30La2O62H2)", "note": "Its own record lists a doubt. The cell that is listed as tetragonal is so only on average. It has distorted with the cell's own period, and only 67% of the Hf and Zr that could have eight bonds keep them. An undistorted tetragonal phase would lie higher.", "r²SCAN+rVV10": 63.9, "r²SCAN": 64.5, "PBEsol": 55.3, "LDA": 49.5, "HSE06": 57.6}], "agreement": {"margin": 2.0, "all methods": {"on_each_member's_sign": {"agree": 3, "disagree": 0}, "on_each_pair's_order": {"agree": 2, "disagree": 0, "too_close_to_tell": 1}}, "r²SCAN against r²SCAN+rVV10": {"on_each_member's_sign": {"agree": 3, "disagree": 0}, "on_each_pair's_order": {"agree": 2, "disagree": 0, "too_close_to_tell": 1}, "mean_difference": 0.267, "mean_absolute_difference_as_percent_of_the_mean_size": 1.4, "mean_absolute_difference_in_changes_between_members_as_percent_of_their_mean_size": 13.5}, "PBEsol against r²SCAN+rVV10": {"on_each_member's_sign": {"agree": 3, "disagree": 0}, "on_each_pair's_order": {"agree": 2, "disagree": 0, "too_close_to_tell": 1}, "mean_difference": -7.5, "mean_absolute_difference_as_percent_of_the_mean_size": 9.9, "mean_absolute_difference_in_changes_between_members_as_percent_of_their_mean_size": 13.5}, "LDA against r²SCAN+rVV10": {"on_each_member's_sign": {"agree": 3, "disagree": 0}, "on_each_pair's_order": {"agree": 2, "disagree": 0, "too_close_to_tell": 1}, "mean_difference": -13.6, "mean_absolute_difference_as_percent_of_the_mean_size": 17.9, "mean_absolute_difference_in_changes_between_members_as_percent_of_their_mean_size": 7.3}, "HSE06 against r²SCAN+rVV10": {"on_each_member's_sign": {"agree": 3, "disagree": 0}, "on_each_pair's_order": {"agree": 2, "disagree": 0, "too_close_to_tell": 1}, "mean_difference": -5.43, "mean_absolute_difference_as_percent_of_the_mean_size": 7.1, "mean_absolute_difference_in_changes_between_members_as_percent_of_their_mean_size": 11.4}}}, {"quantity": "the polar phase's gap, in eV", "methods_and_checks": ["DFT, from structures that the learned potential PET-MAD proposed. Each semilocal functional has its own relaxations, and any other method is a single point on those of r²SCAN+rVV10. The gap counts a defect's level. The nearest checks against measurements follow. The HSE06 gap, against a film of Hf0.5Zr0.5O2: 6% too high on 1 value (mark 10%). This met our marks."], "members": [{"member": "n = 0 (Hf32O64)", "r²SCAN+rVV10": 4.98, "r²SCAN": 4.98, "PBEsol": 4.38, "LDA": 4.37, "HSE06": 6.14, "G₀W₀@r²SCAN": 6.47}, {"member": "n = 1 (Hf31LaO63H)", "r²SCAN+rVV10": 4.72, "r²SCAN": 4.75, "PBEsol": 4.17, "LDA": 4.15, "HSE06": 5.87}, {"member": "n = 2 (Hf30La2O62H2)", "r²SCAN+rVV10": 4.67, "r²SCAN": 4.7, "PBEsol": 4.12, "LDA": 4.07, "HSE06": 5.78}], "agreement": {"margin": 0.03, "all methods": {"on_each_member's_sign": {"agree": 3, "disagree": 0}, "on_each_pair's_order": {"agree": 3, "disagree": 0}}, "r²SCAN against r²SCAN+rVV10": {"on_each_member's_sign": {"agree": 3, "disagree": 0}, "on_each_pair's_order": {"agree": 3, "disagree": 0}, "mean_difference": 0.02, "mean_absolute_difference_as_percent_of_the_mean_size": 0.4, "mean_absolute_difference_in_changes_between_members_as_percent_of_their_mean_size": 9.7}, "PBEsol against r²SCAN+rVV10": {"on_each_member's_sign": {"agree": 3, "disagree": 0}, "on_each_pair's_order": {"agree": 3, "disagree": 0}, "mean_difference": -0.567, "mean_absolute_difference_as_percent_of_the_mean_size": 11.8, "mean_absolute_difference_in_changes_between_members_as_percent_of_their_mean_size": 16.1}, "LDA against r²SCAN+rVV10": {"on_each_member's_sign": {"agree": 3, "disagree": 0}, "on_each_pair's_order": {"agree": 3, "disagree": 0}, "mean_difference": -0.593, "mean_absolute_difference_as_percent_of_the_mean_size": 12.4, "mean_absolute_difference_in_changes_between_members_as_percent_of_their_mean_size": 12.9}, "HSE06 against r²SCAN+rVV10": {"on_each_member's_sign": {"agree": 3, "disagree": 0}, "on_each_pair's_order": {"agree": 3, "disagree": 0}, "mean_difference": 1.14, "mean_absolute_difference_as_percent_of_the_mean_size": 23.8, "mean_absolute_difference_in_changes_between_members_as_percent_of_their_mean_size": 16.1}}}, {"quantity": "the barrier to uniform reversal by the tetragonal structure, in meV per formula unit", "methods_and_checks": ["DFT, from structures that the learned potential PET-MAD proposed. Each semilocal functional has its own relaxations, and any other method is a single point on those of r²SCAN+rVV10. A barrier is its top over the starting state, so it leaves out the larger climb from any lower structure on the way. Barriers have no measured values. The nearest checks against measurements follow, for r²SCAN+rVV10. The steepest slope of a uniform reversal's energy against its polarisation, on the route where it's least, against the coercive fields along c of (111) HfO2 films with Ce, Y or Zr: 7.7 times as large on 5 values (mark 50%). This missed our marks. Films switch by nuclei and moving walls."], "members": [{"member": "n = 0 (Hf32O64)", "r²SCAN+rVV10": 85.6, "r²SCAN": 84.6, "PBEsol": 79.8, "LDA": 78.9, "HSE06": 80.2, "RPA@r²SCAN": 83.9}, {"member": "n = 1 (Hf31LaO63H)", "r²SCAN+rVV10": 85.8, "r²SCAN": 85.0, "PBEsol": 78.7, "LDA": 77.4, "HSE06": 79.6}, {"member": "n = 2 (Hf30La2O62H2)", "r²SCAN+rVV10": 86.4, "r²SCAN": 81.4, "PBEsol": 78.4, "LDA": 79.9, "HSE06": 78.0}], "agreement": {"margin": 2.0, "all methods": {"on_each_member's_sign": {"agree": 3, "disagree": 0}, "on_each_pair's_order": {"agree": 0, "disagree": 1, "too_close_to_tell": 2}}, "r²SCAN against r²SCAN+rVV10": {"on_each_member's_sign": {"agree": 3, "disagree": 0}, "on_each_pair's_order": {"agree": 0, "disagree": 0, "too_close_to_tell": 3}, "mean_difference": -2.27, "mean_absolute_difference_as_percent_of_the_mean_size": 2.6, "mean_absolute_difference_in_changes_between_members_as_percent_of_their_mean_size": null}, "PBEsol against r²SCAN+rVV10": {"on_each_member's_sign": {"agree": 3, "disagree": 0}, "on_each_pair's_order": {"agree": 0, "disagree": 0, "too_close_to_tell": 3}, "mean_difference": -6.97, "mean_absolute_difference_as_percent_of_the_mean_size": 8.1, "mean_absolute_difference_in_changes_between_members_as_percent_of_their_mean_size": null}, "LDA against r²SCAN+rVV10": {"on_each_member's_sign": {"agree": 3, "disagree": 0}, "on_each_pair's_order": {"agree": 0, "disagree": 0, "too_close_to_tell": 3}, "mean_difference": -7.2, "mean_absolute_difference_as_percent_of_the_mean_size": 8.4, "mean_absolute_difference_in_changes_between_members_as_percent_of_their_mean_size": null}, "HSE06 against r²SCAN+rVV10": {"on_each_member's_sign": {"agree": 3, "disagree": 0}, "on_each_pair's_order": {"agree": 0, "disagree": 0, "too_close_to_tell": 3}, "mean_difference": -6.67, "mean_absolute_difference_as_percent_of_the_mean_size": 7.8, "mean_absolute_difference_in_changes_between_members_as_percent_of_their_mean_size": null}}}, {"quantity": "the barrier to uniform reversal across the cation planes, in meV per formula unit", "methods_and_checks": ["DFT, from structures that the learned potential PET-MAD proposed. Each semilocal functional has its own relaxations, and any other method is a single point on those of r²SCAN+rVV10. A barrier is its top over the starting state, so it leaves out the larger climb from any lower structure on the way. Barriers have no measured values. The nearest checks against measurements follow, for r²SCAN+rVV10. The steepest slope of a uniform reversal's energy against its polarisation, on the route where it's least, against the coercive fields along c of (111) HfO2 films with Ce, Y or Zr: 7.7 times as large on 5 values (mark 50%). This missed our marks. Films switch by nuclei and moving walls."], "members": [{"member": "n = 0 (Hf32O64)", "r²SCAN+rVV10": 167.7, "r²SCAN": 182.0, "PBEsol": 170.5, "LDA": 166.2, "HSE06": 200.1, "RPA@r²SCAN": 180.2}, {"member": "n = 1 (Hf31LaO63H)", "r²SCAN+rVV10": 164.2, "r²SCAN": 177.0, "PBEsol": 166.3, "LDA": 163.5, "HSE06": 193.9}, {"member": "n = 2 (Hf30La2O62H2)", "r²SCAN+rVV10": 156.3, "r²SCAN": 166.9, "PBEsol": 156.3, "LDA": 155.0, "HSE06": 181.8}], "agreement": {"margin": 2.0, "all methods": {"on_each_member's_sign": {"agree": 3, "disagree": 0}, "on_each_pair's_order": {"agree": 3, "disagree": 0}}, "r²SCAN against r²SCAN+rVV10": {"on_each_member's_sign": {"agree": 3, "disagree": 0}, "on_each_pair's_order": {"agree": 3, "disagree": 0}, "mean_difference": 12.6, "mean_absolute_difference_as_percent_of_the_mean_size": 7.7, "mean_absolute_difference_in_changes_between_members_as_percent_of_their_mean_size": 32.5}, "PBEsol against r²SCAN+rVV10": {"on_each_member's_sign": {"agree": 3, "disagree": 0}, "on_each_pair's_order": {"agree": 3, "disagree": 0}, "mean_difference": 1.63, "mean_absolute_difference_as_percent_of_the_mean_size": 1.0, "mean_absolute_difference_in_changes_between_members_as_percent_of_their_mean_size": 24.6}, "LDA against r²SCAN+rVV10": {"on_each_member's_sign": {"agree": 3, "disagree": 0}, "on_each_pair's_order": {"agree": 3, "disagree": 0}, "mean_difference": -1.17, "mean_absolute_difference_as_percent_of_the_mean_size": 0.7, "mean_absolute_difference_in_changes_between_members_as_percent_of_their_mean_size": 7.0}, "HSE06 against r²SCAN+rVV10": {"on_each_member's_sign": {"agree": 3, "disagree": 0}, "on_each_pair's_order": {"agree": 3, "disagree": 0}, "mean_difference": 29.2, "mean_absolute_difference_as_percent_of_the_mean_size": 17.9, "mean_absolute_difference_in_changes_between_members_as_percent_of_their_mean_size": 60.5}}}, {"quantity": "the barrier on the lowest free path found, in meV per formula unit", "methods_and_checks": ["DFT, from structures that the learned potential PET-MAD proposed. Each semilocal functional has its own relaxations, and any other method is a single point on those of r²SCAN+rVV10. A barrier is its top over the starting state, so it leaves out the larger climb from any lower structure on the way. On a free path the rows of atoms needn't reverse in step, so its barrier depends on the cell's size. The main method is r²SCAN+rVV10. The other methods have only the saddle that is highest in the main one. Barriers have no measured values. The nearest checks against measurements follow, for r²SCAN+rVV10. The steepest slope of a uniform reversal's energy against its polarisation, on the route where it's least, against the coercive fields along c of (111) HfO2 films with Ce, Y or Zr: 7.7 times as large on 5 values (mark 50%). This missed our marks. Films switch by nuclei and moving walls."], "members": [{"member": "n = 0 (Hf32O64)", "r²SCAN+rVV10": 60.9, "r²SCAN": 65.4, "PBEsol": 60.0, "LDA": 59.7}, {"member": "n = 1 (Hf31LaO63H)", "r²SCAN+rVV10": 60.4, "r²SCAN": 64.5, "PBEsol": 59.1, "LDA": 59.0}, {"member": "n = 2 (Hf30La2O62H2)", "r²SCAN+rVV10": 40.1, "r²SCAN": 44.7, "PBEsol": 40.3, "LDA": 38.9, "HSE06": 49.8}]}, {"quantity": "the polarisation that reverses by the tetragonal structure, in μC/cm²", "methods_and_checks": ["DFT, from structures that the learned potential PET-MAD proposed. Each semilocal functional has its own relaxations, and any other method is a single point on those of r²SCAN+rVV10. The nearest checks against measurements follow, for r²SCAN+rVV10. The polarisation by the tetragonal route, against spontaneous ones inferred from Y-doped HfO2 films: 12% off on 3 values (mark 20%). This met our marks. That polarisation, against √3 times the remanent one of (111) HfO2 films with Ce, Y or Zr: 2.1 times as large on 5 values (mark 20%); the changes are 46% off; 2 of 2 go the right way. This missed our marks. A remanent value counts only the part of a film that is polar and switches."], "members": [{"member": "n = 0 (Hf32O64)", "r²SCAN+rVV10": 53.9, "r²SCAN": 52.2, "PBEsol": 54.4, "LDA": 56.9}, {"member": "n = 1 (Hf31LaO63H)", "r²SCAN+rVV10": 51.5, "r²SCAN": 49.6, "PBEsol": 51.8, "LDA": 54.1}, {"member": "n = 2 (Hf30La2O62H2)", "r²SCAN+rVV10": 48.6, "r²SCAN": 46.7, "PBEsol": 48.8, "LDA": 50.9}], "agreement": {"margin": 0.3, "all methods": {"on_each_member's_sign": {"agree": 3, "disagree": 0}, "on_each_pair's_order": {"agree": 3, "disagree": 0}}, "r²SCAN against r²SCAN+rVV10": {"on_each_member's_sign": {"agree": 3, "disagree": 0}, "on_each_pair's_order": {"agree": 3, "disagree": 0}, "mean_difference": -1.83, "mean_absolute_difference_as_percent_of_the_mean_size": 3.6, "mean_absolute_difference_in_changes_between_members_as_percent_of_their_mean_size": 3.8}, "PBEsol against r²SCAN+rVV10": {"on_each_member's_sign": {"agree": 3, "disagree": 0}, "on_each_pair's_order": {"agree": 3, "disagree": 0}, "mean_difference": 0.333, "mean_absolute_difference_as_percent_of_the_mean_size": 0.6, "mean_absolute_difference_in_changes_between_members_as_percent_of_their_mean_size": 5.7}, "LDA against r²SCAN+rVV10": {"on_each_member's_sign": {"agree": 3, "disagree": 0}, "on_each_pair's_order": {"agree": 3, "disagree": 0}, "mean_difference": 2.63, "mean_absolute_difference_as_percent_of_the_mean_size": 5.1, "mean_absolute_difference_in_changes_between_members_as_percent_of_their_mean_size": 13.2}}}, {"quantity": "the polarisation that reverses across the cation planes, in μC/cm²", "methods_and_checks": ["DFT, from structures that the learned potential PET-MAD proposed. Each semilocal functional has its own relaxations, and any other method is a single point on those of r²SCAN+rVV10. The nearest checks against measurements follow, for r²SCAN+rVV10. The polarisation by the tetragonal route, against spontaneous ones inferred from Y-doped HfO2 films: 12% off on 3 values (mark 20%). This met our marks. That polarisation, against √3 times the remanent one of (111) HfO2 films with Ce, Y or Zr: 2.1 times as large on 5 values (mark 20%); the changes are 46% off; 2 of 2 go the right way. This missed our marks. A remanent value counts only the part of a film that is polar and switches."], "members": [{"member": "n = 0 (Hf32O64)", "r²SCAN+rVV10": 68.2, "r²SCAN": 69.3, "PBEsol": 67.7, "LDA": 67.4}, {"member": "n = 1 (Hf31LaO63H)", "r²SCAN+rVV10": 67.3, "r²SCAN": 68.6, "PBEsol": 67.2, "LDA": 66.9}, {"member": "n = 2 (Hf30La2O62H2)", "r²SCAN+rVV10": 66.4, "r²SCAN": 67.8, "PBEsol": 66.6, "LDA": 66.2}], "agreement": {"margin": 0.3, "all methods": {"on_each_member's_sign": {"agree": 3, "disagree": 0}, "on_each_pair's_order": {"agree": 3, "disagree": 0}}, "r²SCAN against r²SCAN+rVV10": {"on_each_member's_sign": {"agree": 3, "disagree": 0}, "on_each_pair's_order": {"agree": 3, "disagree": 0}, "mean_difference": 1.27, "mean_absolute_difference_as_percent_of_the_mean_size": 1.9, "mean_absolute_difference_in_changes_between_members_as_percent_of_their_mean_size": 16.7}, "PBEsol against r²SCAN+rVV10": {"on_each_member's_sign": {"agree": 3, "disagree": 0}, "on_each_pair's_order": {"agree": 3, "disagree": 0}, "mean_difference": -0.133, "mean_absolute_difference_as_percent_of_the_mean_size": 0.4, "mean_absolute_difference_in_changes_between_members_as_percent_of_their_mean_size": 38.9}, "LDA against r²SCAN+rVV10": {"on_each_member's_sign": {"agree": 3, "disagree": 0}, "on_each_pair's_order": {"agree": 3, "disagree": 0}, "mean_difference": -0.467, "mean_absolute_difference_as_percent_of_the_mean_size": 0.7, "mean_absolute_difference_in_changes_between_members_as_percent_of_their_mean_size": 33.3}}}]}